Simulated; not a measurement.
{"formula": "Sr5Bi3", "space_group": "P6_3/mcm", "property": "surface energy and work function", "of": {"face": "(1 0 -1 0)", "terminations": ["SrBi, with Sr at 2.11 Å beneath it as cut", "Sr, with Sr at 0.68 Å and Bi at 1.16 Å beneath it as cut"]}, "method": {"name": "r²SCAN+rVV10 on a slab", "program": "dft", "known_error": "In our r²SCAN tests on four faces of Fe and Ni, work functions were 0.25 to 1.0 eV too low, and Fe's mean surface energy matched measurement; other magnets' are untested."}, "notes": ["The slab was started in the crystal's magnetic order, and no other was tried at the face.", "The surface stress is rough: in our test on one face of a metal, it went from 0.8 to 1.9 N/m with the mesh and the thickness.", "The cut breaks 11.1 Sr–Bi (3.32 to 3.52 Å) and 11.1 Sr–Sr (4.13 to 4.22 Å) bonds per nm², for the two new faces together.", "The slab's two sides differ, so its energy and stress are their means, and any pair of numbers is in the order of the terminations.", "The slab is bare and stoichiometric. A learned potential (PET-OMat) chose its cut and starting positions, from which r²SCAN+rVV10 relaxed it, with its middle held. A reconstruction may have been missed, and no other thickness was tried.", "The values leave out spin–orbit coupling.", "The remaining notes are on the crystal's structure and ground state.", "r²SCAN+rVV10 can give a metal moments that are too large, or that the real one lacks, and can choose the wrong order."], "caution": "The crystal's structure or ground state is in some doubt; see the notes after the results.", "structure": {"cell": {"a": 9.672, "c": 7.479}, "sites": [["Sr", "4d", "1/3", "2/3", 0], ["Sr", "6g", 0.2518, 0, 0.25], ["Bi", "6g", 0.6097, 0, 0.25]], "relaxed_in": "r²SCAN+rVV10", "starting_structure": "a calculated one from the Materials Project", "slab": {"atoms": 32, "thickness_A": 16.8, "surface_cell": {"a": 7.48, "b": 9.67, "gamma": 90.0}}}, "values": {"mean_surface_energy_J_per_m2": 0.68, "work_function_eV": [2.75, 2.64], "mean_tensile_surface_stress_averaged_over_directions_N_per_m": 0.5, "outer_atoms_move_out_from_slab_middle_A": [{"Sr": 0.22, "Bi": 0.01}, {"Sr": -0.08}]}, "ground_state": {"method": "r²SCAN+rVV10", "program": "dft", "energy_above_hull_meV_per_atom": 0, "magnetic_order": "ferromagnetic", "kind_of_order_is_decided_in_this_method": false}, "notes_on_the_results": {"notes": ["The remaining notes are on the crystal's structure and ground state.", "The magnetic order is undecided, since a rougher run with opposed spins, which are slight within the atomic spheres, ended near or below parallel spins and wasn't followed up."]}, "run_times": {"this_property": ["The learned potential PET-OMat, first guess at the structure, which DFT may not use (16 atoms): 10 s on 4 vCPUs (AMD EPYC).", "The learned potential PET-OMat, screening and relaxations of candidate slabs, 3 runs (at most 96 atoms): from 50 s (1 face) to 4.0 min (12 faces) on 16 vCPUs, summing to 6.0 min.", "r²SCAN+rVV10 relaxation in a fixed cell, 4 runs (32 atoms, spin-polarised, cell with vacuum): from 75 s (16 k-points, 5 steps) to 3.9 min (12 k-points, 6 steps) on 16 vCPUs (AMD EPYC), summing to 9.8 min.", "r²SCAN+rVV10 relaxation in a fixed cell (32 atoms, 12 k-points, spin-polarised, cell with vacuum, 6 steps): 7 s on one H100 GPU.", "r²SCAN+rVV10 single point, 7 runs (spin-polarised): from 68 s (16 atoms, 360 k-points) to 5.8 min (32 atoms, 30 k-points, cell with vacuum) on 16 vCPUs (AMD EPYC), summing to 18 min.", "r²SCAN+rVV10 single point (16 atoms, 324 k-points, spin-polarised): 2.7 min on 4 vCPUs (Intel Xeon).", "Together these used 9.3 vCPU-hours and 7 s of an H100.", "These runs were for 5 cuts of its faces together."]}}